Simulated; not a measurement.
{"formula": "LaPd4Sb", "space_group": "Cmmm", "property": "surface energy and work function", "of": {"face": "(1 1 0)", "terminations": ["LaPd, with Pd at 1.59 Å beneath it as cut", "Pd, with PdSb at 0.79 Å beneath it as cut"]}, "method": {"name": "r²SCAN on a slab", "program": "dft", "known_error": "In our r²SCAN tests, work functions were 0.2 eV too low on average and up to 0.7 (37 faces of 16 crystals), and five elements' mean surface energies within 21% of measurement; compounds' are untested."}, "notes": ["The surface stress is rough: in our test on one face of a metal, it went from 0.8 to 1.9 N/m with the mesh and the thickness.", "The cut breaks 20.4 La–Pd (3.03 to 3.52 Å), 16.3 Pd–Pd (2.80 to 3.18 Å), 8.1 La–Sb (3.63 Å) and 4.1 Pd–Sb (2.66 Å) bonds per nm², for the two new faces together.", "The slab's two sides differ, so its energy and stress are their means, and any pair of numbers is in the order of the terminations.", "The slab is bare and stoichiometric. A learned potential (PET-OMat) chose its cut and starting positions, from which r²SCAN relaxed it, with its middle held. A reconstruction may have been missed, and no other thickness was tried.", "The values leave out spin–orbit coupling."], "structure": {"cell": {"a": 5.596, "b": 9.062, "c": 4.61}, "sites": [["La", "2a", 0, 0, 0], ["Pd", "4f", 0.25, 0.25, 0.5], ["Pd", "4i", 0, 0.3338, 0], ["Sb", "2c", 0.5, 0, 0.5]], "relaxed_in": "r²SCAN", "starting_structure": "a guess, made by putting other elements into another crystal's structure, and relaxing or resizing it with learned potentials", "slab": {"atoms": 18, "thickness_A": 14.3, "surface_cell": {"a": 4.61, "b": 5.33, "gamma": 90.0}}}, "values": {"mean_surface_energy_J_per_m2": 1.26, "work_function_eV": [3.22, 4.62], "mean_tensile_surface_stress_averaged_over_directions_N_per_m": 1.5, "outer_atoms_move_out_from_slab_middle_A": [{"La": -0.2, "Pd": 0.03}, {"Pd": -0.26}]}, "ground_state": {"method": "r²SCAN", "program": "dft", "energy_above_hull_meV_per_atom": 0, "magnetic_order": "none"}, "notes_on_the_results": {"notes": ["Another cut of this face gives 1.24 J/m², as the mean of its two sides.", "Another cut of this face gives 1.26 J/m²."]}, "run_times": {"this_property": ["The learned potential PET-OMat, first guess at the structure, which DFT may not use (6 atoms): 6 s on 4 vCPUs (Intel Xeon).", "The learned potential PET-OMat, screening and relaxations of candidate slabs, 4 runs (at most 112 atoms): from 39 s (1 face) to 3.8 min (12 faces) on 16 vCPUs, summing to 6.0 min.", "r²SCAN relaxation in a fixed cell, 6 runs (cell with vacuum): from 20 s (18 atoms, 49 k-points, 4 steps) to 2.3 min (36 atoms, 25 k-points, 6 steps) on 16 vCPUs, summing to 6.2 min.", "r²SCAN single point, 11 runs: from 10 s (6 atoms, 1,848 k-points) to 1.7 min (36 atoms, 66 k-points, cell with vacuum) on 16 vCPUs, summing to 9.6 min.", "Together these used 5.8 vCPU-hours.", "These runs were for 6 cuts of its faces together."]}}